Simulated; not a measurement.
{"formula": "Ti2In3", "space_group": "P4/m", "property": "magnetic moments under pressure", "method": {"name": "r²SCAN, from cells of slightly less and more volume with the shape and atoms relaxed, at 0 K", "program": "dft", "known_error": "In our tests of r²SCAN on three strongly magnetic metals, the net moment's fall with pressure was within 12% of the measured one in two of them, but three times too small in YFe₂, and in 29 crystals whose d ln m/d ln V was 1 or more, another meta-GGA found no magnetic order in half, and typically differed by a factor of two in the rest."}, "caution": "The crystal's structure or ground state is in some doubt; see the notes after the results.", "values": {"log_moment_slope_with_log_volume": 6.0, "hydrostatic_bulk_modulus_GPa": 86.8}, "structure": {"cell": {"a": 6.774, "c": 4.327}, "sites": [["Ti", "4j", 0.1998, 0.3828, 0], ["In", "1a", 0, 0, 0], ["In", "1d", 0.5, 0.5, 0.5], ["In", "4k", 0.1064, 0.6844, 0.5]], "relaxed_in": "r²SCAN", "starting_structure": "a calculated one from the Alexandria database"}, "ground_state": {"method": "r²SCAN", "program": "dft", "energy_above_hull_meV_per_atom": 51, "magnetic_order": "antiferromagnetic"}, "notes_on_the_results": {"notes": ["With 2% less and more volume (steps of 0.02 in ln V), and the shape and atoms relaxed, in the same magnetic order, the pressure changes by +1.83 and −1.64 GPa, which is a bulk modulus of 86.8 GPa. Each 1% of volume changes a by 0.33% and c by 0.35%.", "The integral of the spin density's size, which is 0.35 μB per atom, changes by −12.02% when squeezed and by +11.99% when stretched, so d ln m/d ln V is 6.00.", "The remaining notes are on the crystal's structure and ground state.", "Only some starts reach its moments, and DFT often gives such a metal moments that the real one lacks, so this one's may not be real."]}, "run_times": {"this_property": ["r²SCAN relaxation in a fixed cell, 7 runs (20 atoms, 6×6×6 k-mesh, spin-polarised): from 18 s (1 step) to 38 s (3 steps) on 16 vCPUs (AMD EPYC), summing to 3.0 min."]}}